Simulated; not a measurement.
{"formula": "AgCuHgGeS4", "space_group": "I-4", "property": "point defect", "of": {"defect": "Al on Ge's site"}, "method": {"name": "HSE06 supercell at one k-point, with the atoms held where r²SCAN left them after a search in PBEsol, and corrected for its size", "program": "VASP 6.6.1, with our DFT code for the band gap and the permittivities, and pydefect 0.10.1 for the correction", "known_error": "Only two deep acceptors' levels were checked, which were 0.06 and 0.13 eV deeper than measured."}, "notes": ["Only the nearest neighbours are listed, so longer bonds may be left out.", "The remaining notes are on the crystal's structure and ground state.", "r²SCAN puts Cu's and Ag's filled d levels too high, so such a compound's gap is typically 0.6 to 1.1 eV too narrow, and can close."], "caution": "Some of these results are doubtful; see the notes after them.", "structure": {"cell": {"a": 5.632, "c": 10.804}, "sites": [["Ag", "2a", 0, 0, 0], ["Cu", "2b", 0, 0, 0.5], ["Hg", "2c", 0, 0.5, 0.25], ["Ge", "2d", 0, 0.5, 0.75], ["S", "8g", 0.2051, 0.2579, 0.6237]], "relaxed_in": "r²SCAN", "starting_structure": "a calculated one from the Open Quantum Materials Database"}, "values": {"host_band_gap_eV": 1.04, "stable_charges": [0, -1], "transition_levels": [{"charges": "0/-1", "above_valence_band_eV": null, "below_conduction_band_eV": null}]}, "ground_state": {"method": "r²SCAN", "program": "our DFT code", "energy_above_hull_meV_per_atom": 6, "magnetic_order": "none"}, "notes_on_the_results": {"notes": ["Charges from +1 to −1 were calculated, in a supercell of 48 atoms whose images lie 10.4 Å apart. There, at one mean-value k-point, away from Γ, VASP relaxed seven defect structures with PBEsol, and then, with r²SCAN, the best at each charge that the defect held. A relaxation stops, often at its first step in the second functional, once it is predicted to gain under 4 meV more in the first or 8 meV in the second, and that gain is counted. One that runs out of steps may have up to 50 meV left. The size correction (after Kumagai and Oba) uses a static permittivity of 11.8 to 16.1 by axis, from our DFT code's perturbation theory with r²SCAN. That functional gives this crystal a direct gap of only 0.28 eV, so the permittivity is a rough one, from a coarse k-mesh that avoids the points of high symmetry.", "VASP then ran HSE06 on three of the defect's structures and on the perfect cell, with the atoms held. Those are the states that were stable in r²SCAN or might become so, and the hybrid hasn't tested any other charge. The valence-band top is the perfect cell's highest level, moved by r²SCAN's step from its k-point to the true top, and the gap of 1.0 eV is HSE06's by our DFT code. These values leave out spin–orbit coupling, which narrows the ground state's gap by 0.03 eV.", "A carrier is widely spread in the hybrid. In so small a cell its exchange with itself and the size correction then make its level too deep, so that isn't settled. In our tests such acceptors came out 0.15 to 0.35 eV deeper than measured.", "As the Fermi level rises through the gap, the defect's charge goes from 0 to −1. (0/−1) isn't settled, and came out 0.20 eV above the valence-band top and 0.84 eV below the conduction-band bottom. No positive state was found to be stable in the gap.", "Counting from the valence-band top, the study from r²SCAN's energies, in the same gap, has (0/−1) shallow, about 0.045 eV from the valence-band top by a hydrogen-like model.", "At a charge of −1, it has 4 S at 2.25 Å, where Ge had 4 S at 2.25 Å. At a charge of 0, with one unpaired electron and 44% of the atoms' spin on five Cu and two S, it has 4 S at 2.25 Å, where Ge had 4 S at 2.25 Å.", "At a charge of 0 a carrier has a wide orbital, which in so small a cell gains up to 0.13 eV too much by exchange with itself, so it may be bound that much less."]}, "run_times": {"this_property": ["Our DFT code, r²SCAN single point (8 atoms, 4×4×4 k-mesh): 8 s on 4 vCPUs (Intel Xeon Platinum 8488C).", "Our DFT code, HSE06 single point with band energies (8 atoms, 5×5×5 k-mesh, bands at 1 k-point): 70 s on 16 vCPUs (AMD EPYC).", "Our DFT code, r²SCAN single point with band energies (8 atoms, 5×5×5 k-mesh, bands at 4 k-points): 10 s on 4 vCPUs (AMD EPYC).", "Our DFT code, r²SCAN DFPT permittivity and Born charges with their ground state (8 atoms, 4×4×4 k-mesh): 6.6 min on 4 vCPUs (AMD EPYC).", "Our DFT code, r²SCAN DFPT Γ-point phonons with their ground state (8 atoms, 4×4×4 k-mesh): 6.0 min on 16 vCPUs (AMD EPYC).", "pydefect, finite-size charge corrections, 8 runs: 2 to 3 s each on 4 vCPUs (AMD EPYC), summing to 19 s.", "Its runs, timed or not, include those on the perfect crystal, and the semilocal search for the defect's structures."]}}